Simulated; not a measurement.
{"formula": "Ba4Bi2O9", "space_group": "P-1", "property": "vacancy", "of": {"defect": "Bi vacancy", "charge": 0}, "method": {"name": "r²SCAN supercell, relaxed in a fixed cell", "program": "dft", "known_error": "In 25 pure metals the vacancy's energy was 0.3 eV from the measured one on average and up to 1.1 eV off, and five vacancies other than O's in compounds with a gap were 0.2 to 1.1 eV too low; no alloy or metallic compound was checked, and of magnetic compounds only two oxides, whose O vacancies were 0.3 and 0.9 eV too high."}, "notes": ["Only the neutral defect was calculated, though in a crystal with a gap a charged one may cost less.", "An element's sites are numbered in the order in which the structure lists them.", "The values leave out spin–orbit coupling.", "The remaining notes are on the crystal's structure and ground state.", "The gap in r²SCAN is typically 20 to 30% too narrow, by our tests."], "caution": "Some of these results are doubtful; see the notes after them.", "structure": {"cell": {"a": 6.242, "b": 8.797, "c": 11.012, "alpha": 113.94, "beta": 105.86, "gamma": 90.93}, "sites": [["Ba", "2i", 0.151, 0.3879, 0.3097], ["Ba", "2i", 0.1507, 0.9104, 0.3111], ["Ba", "2i", 0.3263, 0.3265, 0.6594], ["Ba", "2i", 0.4948, 0.7435, 0.9952], ["Bi", "1a", 0, 0, 0], ["Bi", "1c", 0, 0.5, 0], ["Bi", "2i", 0.3484, 0.8445, 0.6771], ["O", "2i", 0.0547, 0.7604, 1.0048], ["O", "2i", 0.0675, 0.8115, 0.5141], ["O", "2i", 0.1261, 0.9347, 0.8263], ["O", "2i", 0.2238, 0.425, 0.8883], ["O", "2i", 0.2553, 0.5732, 0.1871], ["O", "2i", 0.2858, 0.6229, 0.687], ["O", "2i", 0.3267, 0.112, 0.1364], ["O", "2i", 0.4318, 0.2324, 0.4375], ["O", "2i", 0.4349, 0.0906, 0.7291]], "relaxed_in": "r²SCAN", "starting_structure": "a guess, made by putting other elements into another crystal's structure, and relaxing or resizing it with learned potentials"}, "values": {"formation_energy_with_its_atom_put_in_its_element_eV": null, "element_as": null, "change_of_net_moment_muB": null}, "ground_state": {"method": "r²SCAN", "program": "dft", "energy_above_hull_meV_per_atom": 0, "magnetic_order": "none"}, "notes_on_the_results": {"notes": ["Another defect let the crystal relax to a form that is 4 meV per atom lower, so the crystal is unstable at 0 K.", "Its energy isn't settled. Of the 29 atoms over 5.0 Å away, it moves 12 by more than the 0.5 Å that is allowed. The largest such move is O's 1.07 Å, so the supercell may be too small for it, or the crystal unstable. In a supercell of 60 atoms that repeats every 10.7 Å, the calculation gave 5.17 eV for the vacancy on Bi2, against rhombohedral Bi (space group R-3m). The vacancy is set against the supercell relaxed without it, which lies 0.15 eV under the undistorted crystal. The cell's net moment changed by 1.00 μB. A lone vacancy's energy in this crystal may be very different, so nothing here counts as a value. A learned potential (PET-OMat) finds the crystal itself ready to distort, as DFT does, so DFT started from the undistorted crystal. There was no general search for other minima, and one may be lower. 15 further starting structures for DFT, on two of the sites, had a new bond between two of the vacancy's anions, or one anion moved into the empty site. Those gave no clearly lower form."]}, "run_times": {"this_property": ["The learned potential PET-OMat, relaxations of a supercell with a vacancy (59 atoms, 3 defect positions): 2.1 min on 16 vCPUs (Intel Xeon).", "r²SCAN relaxation in a fixed cell, 37 runs (8 k-points): from 46 s (59 atoms, spin-polarised, 4 steps) to 9.3 min (59 atoms, spin-polarised, 42 steps) on 16 vCPUs, summing to 89 min.", "r²SCAN single point, 41 runs: from 23 s (30 atoms, 54 k-points) to 1.8 min (59 atoms, 8 k-points, spin-polarised) on 16 vCPUs, summing to 40 min.", "r²SCAN single point (30 atoms, 16 k-points): 28 s on 4 vCPUs (Intel Xeon).", "Together these used 35 vCPU-hours.", "Its runs, timed or not, include those on the perfect crystal, but not any shared ones behind its element's energy."]}}